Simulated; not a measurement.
{"formula": "ScPt2Cu", "space_group": "P4/mmm", "property": "orbital make-up of the electronic states", "method": {"name": "r²SCAN, with Löwdin's projections of the states", "program": "our DFT code", "known_error": "In our tests on 61 crystals, our DFT code and VASP agreed within 0.05 eV on a centre and 1 point on a share nine times in ten, but another choice of orbitals often changes a share by 10 to 60% of itself, and typically moves a centre by 0.1 eV, or by 0.3 for an early metal's d and 0.7 for a metal's p."}, "notes": ["Our DFT code projects the states on free atoms' orbitals, made orthogonal by Löwdin's method, and our own script averages over energy, so counts and shares are approximate.", "A shell's centre is the mean energy of the middle 80% of its filled states, over all its element's atoms, and its marks are the means around their 10% and 90% points. Its count includes its share of the bonds, so a formally empty shell has one too.", "Energies are from the Fermi level, and states are counted down to −12 eV, or −17 for Sc 3d. A shell may have gaps between its marks, so its centre is a mean and needn't be a level. Weight in a distant band can pull a mark far out, and the centre too.", "Densities of states are of both spins, and are converged to about 5%, except beside narrow peaks and in dips. Those at the Fermi level are averaged over about 0.1 eV, so beside a steep edge they take in its tail.", "The d shell of Sc is wide enough to take in part of the neighbours' states, so its weight in the filled states and at the Fermi level can be too high.", "These states are calculated without spin–orbit coupling, which would split Pt 5d."], "caution": "Some of these results are doubtful; see the notes after them.", "values": {"filled_shells": {"Sc 3d": {"electrons_per_atom": 1.9, "centre_eV": -3.75, "lower_mark_eV": -6.1, "upper_mark_eV": -1.2}, "Pt 5d": {"electrons_per_atom": 9.0, "centre_eV": -3.96, "lower_mark_eV": -5.8, "upper_mark_eV": -1.9}, "Cu 3d": {"electrons_per_atom": 9.7, "centre_eV": -3.22, "lower_mark_eV": -4.8, "upper_mark_eV": -2.0}}, "states_at_the_fermi_level_per_eV_per_atom": 0.16, "mean_states_per_eV_per_atom_in_ranges_from_the_fermi_level": {"−1.5 to 0 eV": 0.33, "−0.3 to 0 eV": 0.13, "0 to 0.3 eV": 0.21, "0 to 1.5 eV": 0.6}, "shares_at_the_fermi_level_percent": {"Pt 5d": 17, "Sc 3d": 14, "Cu 3d": 14, "the rest": 55}, "states_at_the_fermi_level_per_eV_per_atom_of_its_element": {"Sc 3d": 0.092, "Pt 5d": 0.055, "Cu 3d": 0.088}}, "structure": {"cell": {"a": 4.022, "c": 3.724}, "sites": [["Sc", "1a", 0, 0, 0], ["Pt", "2e", 0, 0.5, 0.5], ["Cu", "1c", 0.5, 0.5, 0]], "relaxed_in": "r²SCAN", "starting_structure": "a calculated one from the Open Quantum Materials Database"}, "ground_state": {"method": "r²SCAN", "program": "our DFT code", "energy_above_hull_meV_per_atom": 0, "magnetic_order": "none"}, "notes_on_the_results": {"notes": ["Within 1.5 eV of the Fermi level the density of states, per eV and atom and averaged over about 0.1 eV, is highest (1.38) at the upper end of that range. Within 1.5 eV of the Fermi level it is lowest (0.10) at −0.35 eV.", "The rest of the states lies in shells that aren't named, such as most elements' outer s, or in no orbital, as between the atoms. At the Fermi level it is so large that the named shells are a poor description. Most metals' empty p shells aren't projected on, so their neighbours' counts and shares take in part of that weight."]}, "run_times": {"this_property": ["Our DFT code, r²SCAN single point with density of states (4 atoms, 810 k-points, 4,608-point k-mesh for the density of states): 22 s on 4 vCPUs (AMD EPYC)."]}}